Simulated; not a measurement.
{"formula": "SrCuGe2", "space_group": "Cmcm", "property": "Bader charges", "method": {"name": "r²SCAN, with Bader's analysis of the density", "program": "our DFT code", "known_error": "In our tests on over 100 crystals, our DFT code's and VASP's mean charges of an element differed by 0.01 e in the median, and by about 0.3 e at most, in perchlorates, where our DFT code's match a calculation with all the electrons."}, "notes": ["Sites are numbered by element in the order of the structure's list, and are given only where an element's atoms differ by 0.05 e or more.", "A Bader charge is not an oxidation state: in a salt it's usually smaller, and in an alloy it also counts how the atoms share the space.", "Our own script averages the atoms' charges, and gives any maximum of the density on a bond between two like atoms of a non-metal or metalloid to those atoms.", "Electrons between the atoms, as in an electride, count as an atom's unless the density has a maximum there."], "values": {"mean_charges_e": {"Sr": 1.38, "Cu": -0.27, "Ge": -0.55}, "charges_of_unlike_sites_e": {"Ge1": -0.74, "Ge2": -0.36}, "mean_basin_volumes_Å3": {"Sr": 18.6, "Cu": 16.2, "Ge": 23.9}}, "structure": {"cell": {"a": 4.441, "b": 17.873, "c": 4.163}, "sites": [["Sr", "4c", 0, 0.107, 0.25], ["Cu", "4c", 0, 0.3237, 0.25], ["Ge", "4c", 0, 0.4603, 0.25], ["Ge", "4c", 0, 0.7507, 0.25]], "relaxed_in": "r²SCAN", "starting_structure": "a calculated one from the Open Quantum Materials Database"}, "ground_state": {"method": "r²SCAN", "program": "our DFT code", "energy_above_hull_meV_per_atom": 17, "magnetic_order": "none"}, "run_times": {"this_property": ["Our DFT code, r²SCAN single point with Bader charges (8 atoms, 512 k-points): 43 s on 4 vCPUs (AMD EPYC)."]}}